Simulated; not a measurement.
{"formula": "EuMg2Si2", "space_group": "I4/mmm", "property": "optical response and colour of a metal", "method": {"name": "r²SCAN", "program": "dft", "known_error": "In our tests on 21 metals, its reflectance near 633 nm missed the measured one by 4 percentage points in the median, but by 19 to 28 in copper, TiN and AuAl₂, and in an earlier test by 38 in VN."}, "notes": ["The spectrum is that of independent particles, without local fields or spin–orbit coupling. The free electrons' damping isn't calculated, but taken as 0.1 eV. The transitions between bands are smeared by 0.1 eV, and their lifetimes, which would smooth peaks and dips, are left out.", "A reflectance is a flat surface's at normal incidence, and the colour is that of its mirror reflection in daylight. They and ε are means over polarisations. The film is free-standing and has that mean ε, and the sunlight is AM1.5G. The sphere is far smaller than the wavelength, and a value for a range is a mean over photon energy. The dip is the lowest clear local minimum from 390 to 750 nm, and its place is only rough.", "These are the figures of the magnetic order that is given, and can change much with that order. The plasma energy and colour can be far off if the moments are false. r²SCAN misplaces the f levels of Eu, so the transitions from or to them are unreliable.", "The lowest plasmon is taken as the first energy at which ε₁ rises through zero with an ε₂ under 2, or under 5 if that zero is sharp. The strongest peak of energy loss can lie far higher. Over 8 eV ε₁ often grazes zero, so the plasmon can be many eV wide, and another zero could have counted. Its energy hasn't been tested against measurement.", "The remaining notes are on the crystal's structure and ground state.", "r²SCAN puts Eu's filled 4f levels too high, which narrows the gap of a compound of divalent Eu or closes it, and its volume can be 5% too small.", "r²SCAN can choose the wrong magnetic order in a metal."], "caution": "The crystal's structure or ground state is in some doubt; see the notes after the results.", "values": {"unscreened_plasma_energy_of_free_electrons_eV": 3.23, "least_unscreened_plasma_energy_over_polarisations_eV": 2.95, "polarisation_of_plasmon_and_onset": "along c", "lowest_plasmon_eV": 13.42, "interband_onset_eV": null, "reflectance_percent": {"450 nm": 44, "550 nm": 47, "633 nm": 45, "650 nm": 44}, "permittivity_at_633_nm": {"ε1": 7.8, "ε2": 15}, "dip_in_reflectance": {"wavelength_nm": 400, "reflectance_percent": 43}, "interband_ε2": {"0.5 eV": 41, "0.75 eV": 24, "1 eV": 15, "1.25 eV": 9.9, "1.5 eV": 10, "2 eV": 15, "3 eV": 13, "5 eV": 8.3}, "colour_CIELAB": {"L*": 74, "a*": -3, "b*": 2, "C*": 3}, "sunlight_absorbed_by_an_opaque_piece_percent": 53, "daylight_through_a_10_nm_film_percent": 27, "width_of_hyperbolic_range_eV": 0.0, "absorption_of_a_small_sphere_in_water_um2_per_um3": {"400 to 700 nm": 13, "700 to 1350 nm": 7.5}, "mean_interband_ε2_from_800_to_2500_nm": 18}, "structure": {"cell": {"a": 4.375, "c": 11.231}, "sites": [["Eu", "2a", 0, 0, 0], ["Mg", "4d", 0, 0.5, 0.25], ["Si", "4e", 0, 0, 0.3937]], "relaxed_in": "r²SCAN", "starting_structure": "a calculated one from the Alexandria database"}, "ground_state": {"method": "r²SCAN", "program": "dft", "energy_above_hull_meV_per_atom": 6, "magnetic_order": "ferromagnetic"}, "notes_on_the_results": {"notes": ["The free electrons' plasma energy is 3.23 eV (3.0 across c and 3.7 along c). The plasmon is given for light polarised along c, where the crystal conducts best. That polarisation's ε₁ first rises through zero at 1.25 eV, but with an ε₂ of 14 that is too damped to count as a plasmon. The lowest zero that is sharp, or has little loss, is the plasmon at 13.42 eV.", "Up to 8 eV, the mean ε₂ of the transitions between bands has a local peak of 17 at 2.3 eV. For light polarised along c, the ε₂ of the transitions between bands is already over 1 at 0.3 eV, the lowest energy that is looked at, so no onset is given. A clear window, in which it stays under 1 just above the plasmon, is looked for only where the plasmon lies under 5 eV.", "At 633 nm, by axis, ε is 11 + 12i across c and 0.76 + 22i along c. Depending on the polarisation, it reflects 40% across c and 55% along c, a contrast of 15 points.", "Between 0.5 and 5 eV, a small sphere of it in water absorbs with its most prominent peak at 1.22 eV, where its cross-section for each volume is 10 μm² per μm³ and ε is 1.6 + 9.4i for the polarisation that absorbs most. By 5 eV that cross-section has risen further, to 63. The sphere's plasmon needs ε₁ near −3.5 and a small ε₂.", "From 3.44 eV to 4.41 eV, ε₁ is negative for one polarisation and positive for another, and that is the widest of several such stretches. But to count as hyperbolic it has to be larger in size than ε₂ in both, and no such range is 0.05 eV wide. Within that stretch it comes nearest at 3.64 eV, where ε is 3.0 + 12i across c and −4.6 + 19i along c.", "The remaining notes are on the crystal's structure and ground state.", "Learned potentials relaxed some other structures of this formula and put them higher, and DFT didn't calculate them, so one may still be lower."]}, "run_times": {"this_property": ["r²SCAN single point with independent-particle optics (5 atoms, 864 k-points, 72 bands, k·p interpolation between the k-points, spin-polarised): 1.9 min on 4 vCPUs (Intel Xeon)."]}}